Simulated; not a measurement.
{"formula": "Ca3CoRhO6", "space_group": "P-1", "property": "orbital make-up of the electronic states", "method": {"name": "r²SCAN+U (U = 2.3 eV on Co), with Löwdin's projections of the states", "program": "our DFT code", "known_error": "In our tests on eleven compounds of Cr to Ni, VASP's U, which acts on other orbitals than our DFT code's, gave the d states 1 to 9 points more of the valence edge, in one made the lowest empty state another band's, and moved the d states' centre up by up to 0.4 eV and the anion's p down by up to 0.6 in the five where those were compared, while another choice of orbitals often changes a share by 10 to 60% of itself."}, "notes": ["Our DFT code projects the states on free atoms' orbitals, made orthogonal by Löwdin's method, and our own script averages over energy, so counts and shares are approximate.", "A shell's centre is the mean energy of the middle 80% of its filled states, over all its element's atoms, and its marks are the means around their 10% and 90% points. Its count includes its share of the bonds, so a formally empty shell has one too.", "What a shell has below the lowest energy that is counted, as in the 2s bands of N, O and F, is left out, so its count can be short.", "Energies are from the valence-band top, and states are counted down to −12 eV. A shell may have gaps between its marks, so its centre is a mean and needn't be a level. Weight in a distant band can pull a mark far out, and the centre too.", "The U lowers the filled states of the shell that it acts on and raises the empty ones, so these figures depend on its size.", "The shares of the highest filled and the lowest empty state are means over any states that are degenerate with them. Those within 0.3 eV can differ, since a flatter band nearby can outweigh that state.", "The rest of the states lies in shells that aren't named, such as most elements' outer s, or in no orbital, as between the atoms. Most metals' empty p shells aren't projected on, so their neighbours' counts and shares take in part of that weight.", "The empty d shell of Ca is projected on for the shares, and not for the counts.", "The d shell of Ca is wide enough to take in part of the neighbours' states, so its weight in the filled states can be too high.", "The remaining notes are on the crystal's structure and ground state.", "r²SCAN+U can choose the wrong magnetic order, or give one to a crystal that really has none.", "With a U, an order of the d orbitals can distort a crystal far more than it really does."], "caution": "The crystal's structure or ground state is in some doubt; see the notes after the results.", "values": {"filled_shells": {"Co 3d": {"electrons_per_atom": 7.2, "centre_eV": -3.62, "lower_mark_eV": -5.8, "upper_mark_eV": -1.0}, "Rh 4d": {"electrons_per_atom": 7.0, "centre_eV": -3.52, "lower_mark_eV": -6.0, "upper_mark_eV": -0.2}, "O 2p": {"electrons_per_atom": 5.2, "centre_eV": -3.13, "lower_mark_eV": -5.5, "upper_mark_eV": -1.1}}, "shares_within_0.3_eV_of_the_valence_band_top_percent": {"Rh 4d": 46, "O 2p": 44, "Co 3d": 6, "Ca 3d": 2, "the rest": 3}, "shares_within_0.3_eV_of_the_conduction_band_bottom_percent": {"Rh 4d": 53, "O 2p": 30, "Co 3d": 13, "Ca 3d": 2, "the rest": 2}, "shares_of_the_highest_filled_state_percent": {"O 2p": 48, "Rh 4d": 42, "Co 3d": 6, "Ca 3d": 1, "the rest": 2}, "shares_of_the_lowest_empty_state_percent": {"Rh 4d": 55, "O 2p": 39, "Ca 3d": 3, "Co 3d": 1, "the rest": 2}}, "structure": {"cell": {"a": 6.339, "b": 6.419, "c": 6.425, "alpha": 91.47, "beta": 91.88, "gamma": 91.81}, "sites": [["Ca", "2i", 0.1174, 0.385, 0.7482], ["Ca", "2i", 0.2503, 0.8861, 0.6136], ["Ca", "2i", 0.383, 0.7523, 0.1144], ["Co", "2i", 0.2489, 0.2571, 0.2446], ["Rh", "1a", 0, 0, 0], ["Rh", "1h", 0.5, 0.5, 0.5], ["O", "2i", 0.0376, 0.7015, 0.9084], ["O", "2i", 0.0896, 0.9581, 0.2945], ["O", "2i", 0.2039, 0.5509, 0.4152], ["O", "2i", 0.2954, 0.0846, 0.9482], ["O", "2i", 0.4114, 0.2058, 0.5439], ["O", "2i", 0.4631, 0.592, 0.7981]], "relaxed_in": "r²SCAN+U (U = 2.3 eV on Co)", "starting_structure": "a calculated one from the Materials Project"}, "ground_state": {"method": "r²SCAN+U", "program": "our DFT code", "energy_above_hull_meV_per_atom": 20, "magnetic_order": "antiferromagnetic", "kind_of_order_is_decided_in_this_method": false}, "notes_on_the_results": {"notes": ["The remaining notes are on the crystal's structure and ground state.", "The crystal's structure is within 0.1 Å of space group C2/c.", "The crystal's relaxation began in space group R-3c with 22 atoms in the primitive cell, and didn't keep that symmetry.", "The magnetic order is undecided, since the lowest states are too close to rank with confidence.", "The electrons with a U may settle in several states, and this is the lowest that a search found in this cell.", "The crystal has moments on Rh, which has no U, and in our tests on such compounds the gap in r²SCAN+U was typically a third of HSE06's.", "The ground state leaves out spin–orbit coupling, which is strong on Rh, and can change or remove the moments, and with them the order and any gap."]}, "run_times": {"this_property": ["Our DFT code, r²SCAN+U single point with density of states, 2 runs (44 atoms, 80 k-points, 378-point k-mesh for the density of states, spin-polarised): 9.5 to 11 min each on 16 vCPUs.", "Of these, the runs added for the analysis of the shells (methods run: r²SCAN+U) used 3.0 vCPU-hours.", "Of these, the runs added for the analysis of the band edges (methods run: r²SCAN+U) used 2.5 vCPU-hours.", "A calculation may also rest on runs that weren't added for it."]}}